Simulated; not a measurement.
{"material": "amorphous Al₆₈Hf₁₇Si₁₅ oxide", "family": "optical oxide films and glasses", "design": {"base": "Al", "second": "Si", "second_percent": 15, "third": "Hf", "third_percent": 17, "fourth": null, "fourth_percent": 0}, "nominal_atomic_percent": {"Al": 25.56, "Hf": 6.39, "O": 62.41, "Si": 5.64}, "method": "The learned potential PET-MAD-S 1.6 cooled 6 melts of about 102 atoms (starting temperature 3100 to 3600 K) at 68 to 80 K/ps, with its pressure corrected to DFT's, to 45% of their starting temperature, and then to 300 K in a few ps. r²SCAN+rVV10 then relaxed each glass's atoms and volume at 0 K. Springs kept the hot anions from pairing. So fast a quench leaves more disorder than a real glass has, and the composition may really crystallise or unmix. VASP then calculated the cells in r²SCAN+rVV10 at one k-point, without spin. A cell counts as relaxed if no force is over 0.15 eV/Å. A learned potential proposes how the ions follow a strain or a field, and directions in which it slides are pinned. That can leave one cell's modulus a fifth too high. The moduli are Voigt's averages, an upper bound. Neighbours are counted within 1.32 times the cation's usual distance to its three nearest anions, and their means are over the cations. The mean bond length averages each kind of bond's median. The formation energy is from the elements' crystals and molecules, whose runs had their own cutoff and k-meshes, with no correction. The electrons' responses are plain r²SCAN's. The spectrum is of independent electrons on a finer mesh, with the empty bands raised by HSE06's shift. Tauc's line is fitted where α is 30,000 to 200,000 per cm, and no gap is given where it ends well below the cells' lowest transitions. The index is at 633 nm, from ε∞ in a finite field, with that spectrum's dispersion.", "check_against_measurements": {"summary": "Against measurements on dense films and bulk glasses of oxides and oxynitrides, this method's mean error, and its root-mean-square error in a change, were: density 1% low and 5% (45 cases); Young's modulus 18% low and 21% (29 cases); index 1% high and 3% (34 cases); dielectric constant κ 3% low and 37% (76 cases); Tauc gap 13% low and 23% (31 cases, and 1 with no value). Over amorphous materials of all sorts, they were 1% high and 2% for 50 bond lengths, and 1% high and 13% for 53 coordination numbers. No formation energy or thermal conductivity was compared.", "properties": {"density": {"bar": "met", "least_change_taken_as_resolved": "12%"}, "Young's modulus": {"bar": "missed, with an error in a change of 21% (23% among films), against a bar of 11% and 64% for predicting no change", "least_change_taken_as_resolved": "26%"}, "refractive index": {"bar": "missed, with an error in a change of 4.1% among films, against a bar of 3.5% and 19% for predicting no change", "least_change_taken_as_resolved": "7%"}, "dielectric constant κ": {"bar": "missed, with an error in a change of 37% (45% among films), against a bar of 15% and 90% for predicting no change", "least_change_taken_as_resolved": "57%"}, "Tauc gap": {"bar": "missed, with an error in a change of 23%, against a bar of 9% and 39% for predicting no change", "least_change_taken_as_resolved": "26%"}, "mean bond length": {"bar": "missed, with an error in a change of 2.7% among films, against a bar of 2% and 22% for predicting no change", "least_change_taken_as_resolved": "4%"}, "mean coordination number": {"bar": "missed, with an error in a change of 13% (15% among films), against a bar of 10% and 69% for predicting no change", "least_change_taken_as_resolved": "17%"}}}, "density_g_per_cm3": {"mean": 4.383, "standard_error": 0.078, "cells": 6}, "youngs_modulus_gpa": {"mean": 141.928, "standard_error": 4.119, "cells": 6}, "refractive_index": {"mean": 1.732, "standard_error": 0.016, "cells": 4}, "static_dielectric_constant": {"mean": 9.411, "standard_error": 0.637, "cells": 4}, "tauc_gap_ev": {"mean": 5.933, "standard_error": 0.057, "cells": 4}, "mean_coordination": {"mean": 4.83, "standard_error": 0.044, "cells": 6}, "mean_bond_length_angstrom": {"mean": 1.857, "standard_error": 0.006, "cells": 6}, "formation_energy_ev_per_atom": {"mean": -3.258, "standard_error": 0.005, "cells": 6}, "reuss_lower_bound_on_youngs_modulus_gpa": 129.677, "neighbours": {"Al": {"O": {"number": 4.641, "median_distance_angstrom": 1.816}}, "Hf": {"O": {"number": 6.231, "median_distance_angstrom": 2.106}}, "O": {"Al": {"number": 1.905, "median_distance_angstrom": 1.816}, "Hf": {"number": 0.639, "median_distance_angstrom": 2.106}, "Si": {"number": 0.366, "median_distance_angstrom": 1.633}}, "Si": {"O": {"number": 4.088, "median_distance_angstrom": 1.633}}}, "spectrum": {"note": "Near and below the gap it includes the defect states that so fast a quench leaves.", "photon_energy_ev": [4.9, 5.4, 5.9, 6.4, 6.9, 7.4, 7.9, 8.4, 8.9], "epsilon_2": [0.0, 0.003, 0.028, 0.132, 0.378, 0.778, 1.357, 1.805, 2.002]}, "notes_on_the_results": {"remarks": ["HSE06's highest filled and lowest empty levels at Γ, which may be a defect's, lie 5.30, 5.08, 5.42, 5.60 eV apart in the cells. It puts the six levels on each side of the gap 1.20 eV further apart, on average, than r²SCAN does.", "Tauc's line is fitted to the cells' mean r²SCAN spectrum of independent electrons, raised by that much, where α is 30,000 to 200,000 cm⁻¹. α first reaches 10,000 cm⁻¹ at 6.15 eV and 100,000 cm⁻¹ at 7.20 eV.", "The cells' own indices are 1.749, 1.731, 1.688, 1.758, and those cells' mean density is 4.353 g/cm³."]}, "run_times": ["melt and quench on the learned potential PET-MAD-S 1.6 (with VASP's single points, to correct its pressure), 6 runs (101 to 104 atoms): 3,765 to 10,303 s each on 4 vCPUs (AMD EPYC, Intel Xeon).", "r²SCAN+rVV10 relaxation in VASP, 6 runs (101 to 104 atoms): 305 to 1,709 s each on 16 vCPUs (AMD EPYC).", "r²SCAN response to a field in VASP, 4 runs (101 to 104 atoms): 900 to 1,355 s each on 16 vCPUs (AMD EPYC, Intel Xeon).", "r²SCAN+rVV10 force constants in VASP, 4 runs (101 to 104 atoms): 488 to 834 s each on 16 vCPUs (AMD EPYC).", "r²SCAN+rVV10 elastic constants in VASP, 6 runs (101 to 104 atoms): 801 to 1,165 s each on 16 vCPUs (AMD EPYC).", "HSE06 levels in VASP, 4 runs (101 to 104 atoms): 133 to 155 s each on 16 vCPUs (AMD EPYC).", "r²SCAN optical spectrum in VASP, 4 runs (101 to 104 atoms): 442 to 1,004 s each on 16 vCPUs (AMD EPYC)."]}